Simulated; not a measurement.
{"formula": "BaAg6In6", "space_group": "Immm", "property": "Bader charges", "method": {"name": "r²SCAN, with Bader's analysis of the density", "program": "our DFT code", "known_error": "In our tests on over 100 crystals, our DFT code's and VASP's mean charges of an element differed by 0.01 e in the median, and by about 0.3 e at most, in perchlorates, where our DFT code's match a calculation with all the electrons."}, "notes": ["Sites are numbered by element in the order of the structure's list, and are given only where an element's atoms differ by 0.05 e or more.", "A Bader charge is not an oxidation state: in a salt it's usually smaller, and in an alloy it also counts how the atoms share the space.", "Our own script averages the atoms' charges, and gives any maximum of the density on a bond between two like atoms of a non-metal or metalloid to those atoms.", "Electrons between the atoms, as in an electride, count as an atom's unless the density has a maximum there."], "values": {"mean_charges_e": {"Ba": 1.16, "Ag": -0.29, "In": 0.09}, "charges_of_unlike_sites_e": {"In1": 0.06, "In2": 0.12, "In3": 0.1}, "mean_basin_volumes_Å3": {"Ba": 26.2, "Ag": 20.4, "In": 23.0}}, "structure": {"cell": {"a": 5.756, "b": 9.925, "c": 10.02}, "sites": [["Ba", "2a", 0, 0, 0], ["Ag", "4h", 0, 0.2689, 0.5], ["Ag", "8k", 0.25, 0.25, 0.25], ["In", "4g", 0, 0.3491, 0], ["In", "4i", 0, 0, 0.3512], ["In", "4j", 0.5, 0, 0.2044]], "relaxed_in": "r²SCAN", "starting_structure": "a calculated one from the Alexandria database"}, "ground_state": {"method": "r²SCAN", "program": "our DFT code", "energy_above_hull_meV_per_atom": 18, "magnetic_order": "none"}, "run_times": {"this_property": ["Our DFT code, r²SCAN single point with Bader charges (13 atoms, 320 k-points): 19 s on 16 vCPUs (AMD EPYC)."]}}